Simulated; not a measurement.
{"formula": "KF", "space_group": "Pm-3m", "property": "large polarons", "method": {"name": "r²SCAN, by Fröhlich's model and Feynman's solution of it, from the band masses, the Born charges and the vibrations at Γ", "program": "dft", "known_error": "In our tests on six simple semiconductors and halides, the electrons' coupling lay within 20% of the value that follows from measurements in five (listed by Devreese, arXiv:cond-mat/0004497) and was half of it in CuCl (whose measured phonon we took from memory), and holes, edges of d or f bands and compounds of Pb, Bi or Po weren't tested."}, "notes": ["Masses are in electron masses, at the polar phonons' energy from each band edge, and α is the Fröhlich coupling. The model leaves out short-range forces, which can trap a carrier whatever its α.", "The remaining notes are on the crystal's structure and ground state.", "A real form can lie above another if it is made at high pressure or temperature. DFT can also misrank two forms, as r²SCAN puts rutile above anatase, and hcp Co above bcc.", "The gap of a halide in r²SCAN is typically 25 to 35% too narrow, by our tests."], "values": {"electron_frohlich_coupling": 4.6, "electron_polaron_binding_meV": 197, "electron_polaron_mass_m_e": 1.6, "hole_frohlich_coupling": null, "hole_polaron_binding_meV": null, "hole_polaron_mass_m_e": null, "mean_longitudinal_polar_phonon_meV": 40}, "structure": {"cell": {"a": 3.179}, "sites": [["K", "1a", 0, 0, 0], ["F", "1b", 0.5, 0.5, 0.5]], "relaxed_in": "r²SCAN", "starting_structure": "a calculated one from the Materials Project"}, "ground_state": {"method": "r²SCAN", "program": "dft", "energy_above_hull_meV_per_atom": 57, "magnetic_order": "none"}, "notes_on_the_results": {"notes": ["ε∞ is 2.11 and ε₀ is 8.21, and 1/ε∞ − 1/ε₀, as a mean over directions, is 0.352. The longitudinal polar modes that screen most lie at about 40 meV.", "Electrons, at Γ: the conductivity mass is 0.50, and α uses ⟨√m⟩² = 0.50. Summed over the polar modes, α is 4.60, and with a mean phonon of 40 meV the length √(ħ/2mω) is 13.7 Å. The polaron is bound by 197 meV, and its mass is 1.6.", "Holes, at M: the conductivity mass is 2.8, and α uses ⟨√m⟩² = 4.0. Summed over the polar modes, α is 12.89, and with a mean phonon of 40 meV the length √(ħ/2mω) is 4.9 Å. The polaron is bound by 821 meV, and its mass is 5200. With the band's anisotropy, the coupling is taken to add to the polaron's mass as α = 18.10 would in a round band. By direction and band, the masses run from about 1.2 to 11 or more, so one mass stands for them only roughly. The polaron's binding and mass are unsure, since so strongly coupled a carrier may well trap itself and hop, which a large polaron's model doesn't describe. None of these numbers for the holes counts as a value, since in r²SCAN another valley at Γ, or a flat stretch of the band, lies within 0.05 eV of their edge, and the model leaves that out.", "The remaining notes are on the crystal's structure and ground state.", "The crystal lies 57 meV per atom above another structure of this formula, a measured one (COD 9008652) in space group Fm-3m."]}, "run_times": {"this_property": ["r²SCAN DFPT Γ-point phonons, permittivity and Born charges with their ground state (2 atoms, 256 k-points, further k-points of its own for the field's response): 11 s on 4 vCPUs (Intel Xeon).", "r²SCAN single point with band energies, 4 runs (2 atoms, 256 k-points): from 5 s (bands at 49 k-points) to 5 s (bands at 2 k-points) on 4 vCPUs (Intel Xeon), summing to 20 s.", "Together these used 2.1 vCPU-minutes."]}}